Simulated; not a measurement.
{"what": "Modifying a surface, as before an etch: added N, on bare Ru(10-10)", "coverage": "4 N atoms in the cell, which is 4.4 per nm², or 1/2 for each (1×1) cell of the unreconstructed face", "series": "The coverage changes, through 1, 2, 4, 6, 8, 12 and 16 in the cell.", "method": "Plane-wave PAW DFT in our DFT code, with a smooth cutoff centred on 570 eV, a shifted 3×4 mesh, a dipole correction, and Gaussian smearing of 0.2 eV, extrapolated to zero. Slabs and gases were relaxed in r²SCAN+rVV10. RPBE and rev-vdW-DF2 are single points on the r²SCAN+rVV10 structures and lattice, and of those only rev-vdW-DF2 has dispersion. The cell keeps the untreated lattice, so a modified layer can be strained. Energies have no zero-point, thermal or spin–orbit terms, and none is a barrier. Each slab's energy had a search for lower electronic states, spin-polarised ones included. Each gas is the lowest of a few shapes, in each functional's own lowest spin, which needn't be the measured ground state.", "starting_surface": "Ru₆₄, over 91.7 Å². The slab was cut from the bulk crystal, with 8 atomic layers. The lowest 2 are held at the bulk's places.", "search": "Basin hopping with short anneals, on the learned potentials PET-MAD-XS and PET-MAD-S (1.6), which have no spin, tried 8,694 structures, with the added atoms on the surface, in its bonds and beneath it. The lowest structures with other added elements were also tried here, first on a learned potential. The surface's own atoms could move, but none was added or lost. A structure didn't count if a molecule had come off, if two like added atoms had bonded, if one lay among the held atoms, or if it stood over 6 Å above the starting top. DFT calculated 16 of them and relaxed 8, with PET-MAD-S choosing the optimiser's steps. The lowest in this cell needn't be the real surface's form, nor one that it can reach.", "known_errors": "This kind's check against measurements passed for structures, and missed for energies and levels. In r²SCAN+rVV10, 25 bond lengths of adatoms on metals, Si and Ge were off by a mean 1.3% (0.03 Å), and the commonest site was right in all 30 layers, though for I on Ni(100) the lowest structure was a rebuilt one, and not the measured overlayer. It overbound H, O, Cl and I on metals by a mean 12% of the bond to the free atom (0.41 eV in 14 cases, against a mark of 8%), and by 28% in the four with a halogen. On those 14, rev-vdW-DF2 erred by 12% and RPBE by 5%. They take the lowest calculated coverage, which can be below the measured one. In r²SCAN+rVV10, eight changes of a work function, ionisation energy or electron affinity were off by a mean 38% (0.51 eV, against a mark of 25%), and 11 of 12 measured signs were right. The largest error was 87% (2.6 eV), for O on diamond, where the search found a rebuilt layer that the real surface needn't have. Against nine measured enthalpies of reactions among main-group gases, the bare electronic energies were off by a mean 2% (0.16 eV) in r²SCAN+rVV10, 8% in RPBE, 5% in rev-vdW-DF2 and 2% in HSE06. Against four of tungsten's fluorides, which also lack spin–orbit coupling, r²SCAN+rVV10 overbound by a mean 7% (0.9 eV). Removal energies haven't been checked against measurements, and aren't etch rates. They can jump by several eV between coverages, with how well the hole heals. Of about 1,600 whose remaining atoms another calculation also reached, a fifth were over 10% lower with the rest in its lowest known form. RPBE's removal energies can be far below the others'. In one test each on Si, TiN and HfO₂, relaxing the slabs in RPBE at its own volume raised them by 1, 5 and 19% (up to 0.65 eV), which closed under a fifth of that difference. A second search, twice as hard and from another seed, ended over 0.05 eV a cell above or below the first in 3 of 78 plain overlayers, and in 33 of 76 rebuilt layers. Those 33 differed by a median 3% of the mean reaction energy (0.04 eV), and four by over 10%. On the same structures and one k-point, VASP differed from our DFT code by a mean 0.7% in both 173 reaction energies (0.01 eV) and 100 removal energies (0.03 eV).", "doubts": ["Some of these results are doubtful; see the notes after them."], "lowest_structure_in_r²SCAN+rVV10": "The added atoms lie on the surface, and break none of its back bonds.", "reaction_energies_eV (negative is downhill)": [{"reaction": "1/2 N₂(g) → N(surface)", "mean_from_the_starting_surface": {"r²SCAN+rVV10": -0.83, "RPBE": -0.34, "rev-vdW-DF2": -0.79}, "methods_on_its_sign": "they agree", "mean_from_2_to_4_in_the_cell": {"r²SCAN+rVV10": -0.87, "RPBE": -0.36, "rev-vdW-DF2": -0.82}}, {"reaction": "N(g) → N(surface)", "mean_from_the_starting_surface": {"r²SCAN+rVV10": -5.62, "RPBE": -5.4, "rev-vdW-DF2": -5.95}, "methods_on_its_sign": "they agree"}, {"reaction": "NH₃(g) → N(surface) + 3/2 H₂(g)", "mean_from_the_starting_surface": {"r²SCAN+rVV10": 0.16, "RPBE": 0.47, "rev-vdW-DF2": 0.05}, "methods_on_its_sign": "they agree"}], "taking_off_an_atom": {"about": "The energy to take one atom of the surface into the gas, alone or with ligands from within 5 Å. PET-MAD-S ranked up to 12 unlike atoms that have enough within that reach, mostly with only their own and the nearest others, and DFT relaxed what the easiest of those left behind. That had no further search, so each value is an upper bound on its reaction's energy in this cell. A lone atom was taken from a modified site. Bonds and moves are net changes, since a like atom can drop into the hole. Only these products were tried.", "from_this_surface": [{"leaves_as": "Ru(g)", "its_unpaired_electrons_in_r²SCAN+rVV10": 4, "energy_eV": {"r²SCAN+rVV10": 7.87, "RPBE": 6.84, "rev-vdW-DF2": 8.31}, "methods_on_the_sign": "they agree", "bonds_cut": {"Ru–Ru": 10, "Ru–N": 1}, "net_bonds_gained_by_the_rest": {"Ru–N": 1}, "atoms_tried": 4, "largest_move_of_the_rest_Å": 1.7, "doubts": ["Some of these results are doubtful; see the notes after them."], "notes_on_the_results": {"doubts": ["It's magnetic in r²SCAN+rVV10 (6.5 μB over all atoms) but hardly or not at all in RPBE, so that may be r²SCAN's known excess of magnetism."]}}], "from_the_starting_surface": [{"leaves_as": "Ru(g)", "its_unpaired_electrons_in_r²SCAN+rVV10": 4, "energy_eV": {"r²SCAN+rVV10": 7.91, "RPBE": 6.92, "rev-vdW-DF2": 8.22}, "methods_on_the_sign": "they agree", "bonds_cut": {"Ru–Ru": 8}, "atoms_tried": 3, "largest_move_of_the_rest_Å": 0.07, "doubts": ["Some of these results are doubtful; see the notes after them."], "notes_on_the_results": {"doubts": ["It's magnetic in r²SCAN+rVV10 (13.0 μB over all atoms) but hardly or not at all in RPBE, so that may be r²SCAN's known excess of magnetism.", "In r²SCAN+rVV10 the program warned of: unconfirmed state.", "In RPBE the program warned of: unconfirmed state.", "In rev-vdW-DF2 the program warned of: unconfirmed state."]}}]}, "the_modified_layer": {"about": "All in r²SCAN+rVV10, as means over each group. For the surface's own atoms, two numbers are the values before and after the modification. Bonds are judged by distance. A back bond joins two of the starting surface's atoms, other than H and terminal groups, and counts as broken once it's 25% longer or another atom has gone into it. ICOHP (more negative for a stronger covalent bond, and not a bond energy) and the bond order ICOBI come from our DFT code's own, still provisional projection, and compare only between bonds of the same elements. Bader's charges are left out where their basins are in doubt. Löwdin's depend on the projection, and show only trends.", "added_atoms": [{"atoms": "4 N, bonded to 3 Ru", "height_over_those_Å": 1.09, "Bader_charge_e": -0.88, "Löwdin_charge_e": -0.61, "N–Ru": {"length_Å": 1.927, "range_Å": [1.91, 1.96], "ICOHP_eV": -4.94, "ICOBI": 0.75}}], "lowest_and_highest_added_atom_over_the_starting_top_Å": [0.9, 0.92], "mean_distance_to_the_nearest_like_added_atom_Å": {"N": 3.95}, "the_surface's_atoms": [{"atoms": "12 Ru, bonded to 1 N of the added atoms", "rise_Å": 0.05, "Bader_charge_e": [-0.04, 0.27], "change_of_Löwdin_charge_e": 0.21, "size_of_the_Hirshfeld_moment_μB": [0.5, 0.01], "back_bonds_an_atom": {"before": 8.7, "kept": 8.7}, "kept_back_bonds": {"to": "Ru", "length_Å": [2.633, 2.658], "ICOHP_eV": [-1.61, -1.43], "ICOBI": [0.367, 0.315]}}], "broken_back_bonds_in_the_cell": 0, "the_cell's_net_and_summed_absolute_moments_μB": {"before": [-0.0, 13.8], "after": [-0.0, 6.8], "note": "6.1 of that last sum lies on the held atoms at the slab's back, and not in the modified layer."}}, "levels_eV": {"work_function_before_and_after": {"r²SCAN+rVV10": [4.86, 5.46], "RPBE": [4.57, 5.17], "rev-vdW-DF2": [5.01, 5.6]}, "its_change": {"r²SCAN+rVV10": 0.59, "RPBE": 0.61, "rev-vdW-DF2": 0.59}}, "other_structures": {"others_that_r²SCAN+rVV10_relaxed_to_within_0.01_to_0.2_eV_a_cell": 2, "some_with_other_sites_or_bonds (which needn't be the next lowest)": [{"r²SCAN+rVV10_energy_above_this_one_eV_a_cell": 0.27, "added_atoms": "4 N bonded to 4 Ru. Broken bonds of the surface's own: 0."}]}, "structure": {"about": "Relaxed in r²SCAN+rVV10, in Cartesian Å, and without its 32 deepest atoms.", "cell": [[10.788, 0.0, 0.0], [0.0, 8.504, 0.0], [0.0, 0.0, 27.0]], "added": ["N 4.05 4.12 10.56", "N 6.76 8.37 10.56", "N 1.33 8.37 10.56", "N 9.44 2.25 10.54"], "others": ["Ru 8.01 3.20 9.71", "Ru 0.08 3.20 9.71", "Ru 2.62 3.18 9.71", "Ru 5.47 3.18 9.71", "Ru 2.76 7.44 9.70", "Ru 5.33 7.44 9.70", "Ru 8.15 7.38 9.69", "Ru 10.72 7.38 9.69", "Ru 4.05 5.31 9.00", "Ru 6.72 1.04 8.99", "Ru 1.37 1.04 8.99", "Ru 9.44 1.09 8.95", "Ru 9.44 5.28 8.95", "Ru 1.33 5.33 8.94", "Ru 6.76 5.33 8.94", "Ru 4.05 1.10 8.92", "Ru 9.44 7.45 7.43", "Ru 6.75 3.19 7.41", "Ru 1.35 3.19 7.41", "Ru 4.05 7.44 7.41", "Ru 6.74 7.44 7.37", "Ru 1.35 7.44 7.37", "Ru 4.05 3.19 7.37", "Ru 9.44 3.20 7.37", "Ru 0.00 1.06 6.68", "Ru 8.09 1.06 6.68", "Ru 5.39 5.31 6.66", "Ru 2.70 5.31 6.66", "Ru 5.40 1.06 6.66", "Ru 2.70 1.06 6.66", "Ru 8.09 5.31 6.65", "Ru 0.00 5.31 6.65"]}, "notes_on_the_results": {"doubts": ["It's magnetic in r²SCAN+rVV10 (6.8 μB over all atoms) but hardly or not at all in RPBE, so that may be r²SCAN's known excess of magnetism.", "Of the starting surface: It's magnetic in r²SCAN+rVV10 (13.8 μB over all atoms) but hardly or not at all in RPBE, so that may be r²SCAN's known excess of magnetism."]}, "run_times": ["r²SCAN+rVV10 relaxation of the starting surface in our DFT code, with other functionals' single points (64 atoms): 5,924 s on 16 vCPUs (AMD EPYC).", "r²SCAN+rVV10 relaxations of a gas in our DFT code, with other functionals' single points, 5 runs (1 to 4 atoms): 29 to 407 s each on 8 vCPUs (AMD EPYC, Intel Xeon).", "relaxations with the treatment undone, on the learned potential PET-MAD-S (1.6): 16 s on 32 vCPUs (AMD EPYC).", "r²SCAN+rVV10 relaxations of the surfaces that products leave behind, in our DFT code, with other functionals' single points, 2 runs (63 to 67 atoms): 1,470 to 2,002 s each on 32 vCPUs (AMD EPYC).", "basin hopping on the learned potentials PET-MAD-XS and PET-MAD-S (1.6), 2 runs (68 atoms): 499 to 568 s each on 16 vCPUs (AMD EPYC, Intel Xeon).", "r²SCAN+rVV10 relaxations of a coverage's candidates in our DFT code, with other functionals' single points (68 atoms): 11,195 s on 32 vCPUs (AMD EPYC).", "relaxations with a learned potential, and not DFT (68 atoms): 1 s on one shared H100."]}